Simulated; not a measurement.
{"formula": "Co2PdP", "space_group": "Cmcm", "property": "a calculation that gave no result", "of": {"calculation": "magnetocrystalline anisotropy", "settings": {"functional": "r2SCAN", "self-consistent": false}}, "method": {"name": "magnetocrystalline anisotropy, for the crystal as relaxed in r²SCAN", "program": "dft"}, "notes": ["The remaining notes are on the crystal's structure and ground state.", "r²SCAN puts the magnetic metals Cr, Fe and Co too low in energy beside many of their compounds, so one that has been made can seem unstable, most of all where that element is among its competing phases.", "r²SCAN can give a metal moments that are too large, or that the real one lacks, and can choose the wrong order."], "structure": {"cell": {"a": 3.552, "b": 8.455, "c": 6.317}, "sites": [["Co", "8f", 0, 0.145, 0.0546], ["Pd", "4c", 0, 0.444, 0.25], ["P", "4c", 0, 0.7237, 0.25]], "relaxed_in": "r²SCAN", "starting_structure": "a guess, made by putting other elements into another crystal's structure, and relaxing or resizing it with learned potentials"}, "ground_state": {"method": "r²SCAN", "program": "dft", "energy_above_hull_meV_per_atom": 104, "magnetic_order": "ferromagnetic"}, "notes_on_the_results": {"notes": ["The anisotropy is not settled, since the spins' response to spin–orbit coupling comes out unstable. An unstable response may be the method's fault, or the calculated collinear order may be no minimum."]}, "run_times": {"this_calculation": ["r²SCAN single point with force-theorem magnetic anisotropy, stopped by an error, 3 runs (8 atoms, 648 k-points, spin-polarised): 31 to 56 s each on 16 vCPUs (AMD EPYC), summing to 2.2 min."]}}